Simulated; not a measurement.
{"film": "organosilicate glass (SiCOH) with one methyl group to each Si", "guest": "Tl", "charge": "+1", "method": "Plane-wave PAW DFT in our DFT code, at Γ, in fixed periodic cells with one added atom of the guest. Many starts were proposed by a learned potential, and r²SCAN found every structure here, with a cutoff of 330 eV, coarse grids and a held total spin. Energies are single points at those structures, with a free spin and the program's search for lower electronic states, in r²SCAN, r²SCAN+rVV10 and PBEsol at 570 eV, and in HSE06 and DD-PBE0 at 510 eV. (The cutoffs are smooth, and the program's warnings quote their upper ends, 10% higher.) Another method may prefer another site, spin or path than r²SCAN's. DD-PBE0 is PBE0 with 1/ε∞ of exact exchange, here 0.47. A full shell with a wide gap was tested for a magnetic state only in r²SCAN. There is no spin–orbit coupling, and no thermal or zero-point term. A cell's highest filled and lowest empty Kohn–Sham levels are given where they lie at the guest, shifted for its images, which can put them outside the gap.", "cells": "The film is modelled by 5 periodic cells, with no surface, which were chosen from 12 for a low energy and a wide gap. Each was built from chosen groups, with no dangling bond, by Wooten, Winer and Weaire's bond switching on our own rough springs, at a chosen 1.3 g/cm³, so its chemistry is assumed, and a deposited film has more defects. The learned potential PET-MAD-S 1.6 then relaxed each, with or without a brief anneal, and kept whichever of 70 or more local disturbances lowered it, and r²SCAN+rVV10 relaxed it to zero stress. This record uses 3 of them.", "check_against_measurements": "This film and charge haven't been checked. In the method's main check, which it missed, singly charged ions' barriers in SiO₂ and As₂Se₃ were about a quarter too low. Six looser comparisons were from 56% too low to 31% too high, and four disputed or doubtful measurements were missed by factors of 2 to 9.", "known_errors": "Cells' barriers scatter by a median 21% of their mean. A missed chain leaves a barrier too high, and a missed site too low. Searched twice as hard from another seed, 11 barriers under 2.8 eV moved by a mean of 7% (37% at worst). Higher ones are usually too high: 11 moved by a mean of 12% (39% at worst), mostly downwards. The RPA, at r²SCAN's structures, differed from 113 full shells' barriers by a mean of 4%, and VASP's r²SCAN from 14 barriers by 1%. In cells four times as large, 9 barriers at charge +1 moved by a mean of 1.4%, and 3 other saddles weren't found again. Real films have rarer and deeper traps, and other defects, than a few small cells do.", "film_alone": {"atoms_in_a_cell": {"Si": 22, "C": 22, "O": 33, "H": 66}, "density_g_per_cm3": 1.5, "r²SCAN_permittivity_at_Γ_as_a_median_of_three_cells": {"static": 3.07, "optical": 2.14}, "gap_at_Γ_eV": {"r²SCAN": 6.06, "r²SCAN+rVV10": 5.91, "PBEsol": 5.47, "HSE06": 6.88, "DD-PBE0": 9.55}}, "definitions": "A cell's barrier is the highest top on the lowest chain of hops found that takes the guest from its lowest site to a site at least 10 Å away, and counts from the lowest site. The search, in r²SCAN, pulled the guest from the low sites in many directions, ran elastic bands between some of them, converged the saddles that mattered, and relaxed to both sides of each. The other methods were run only at the first site and r²SCAN's one or two highest tops, so they can miss their own highest. It's that atom's own barrier, with no field and no other defect. The charge is the whole cell's, and the barrier has no correction for its images. The film's strain energy is that of its atoms as they stand, with the guest taken away, over the untouched film. Its lasting change compares the last site with the first, each emptied and relaxed. Two of the film's atoms count as bonded up to 0.33 Å over their covalent radii's sum, unless both are Si, Ge, B or P and they share two or more N, O or C neighbours. A bond is listed as broken or made only if their distance also changes by over 0.5 Å, and a metal's contacts with metals, Si or Ge aren't listed.", "this_charge's_mean_energy_over_the_stablest_at_mid-gap_eV": {"r²SCAN": 0.0, "HSE06": 0.0}, "mean_barrier_eV": {"r²SCAN": 0.7, "r²SCAN+rVV10": 0.74, "PBEsol": 0.65, "HSE06": 0.67, "DD-PBE0": 0.65}, "methods_spread_percent_of_r²SCAN's": 13, "methods_agree_on_the_cells'_order": true, "rates": {"about": "log₁₀ of the rate a second of such a move, from each method's mean barrier, with an assumed prefactor of 10¹³ a second, no field, and the film and the charge unchanged. An error of 0.2 eV is 1.5 powers of ten at 400 °C.", "100 °C": {"r²SCAN": 3.5, "r²SCAN+rVV10": 3.0, "PBEsol": 4.2, "HSE06": 4.0, "DD-PBE0": 4.2, "r²SCAN's_slowest_and_fastest_cells": [1.9, 5.6]}, "400 °C": {"r²SCAN": 7.8, "r²SCAN+rVV10": 7.5, "PBEsol": 8.1, "HSE06": 8.0, "DD-PBE0": 8.1, "r²SCAN's_slowest_and_fastest_cells": [6.9, 8.9]}}, "by_cell": {"cell 1": {"search": "118 pulls and 10 bands met 60 sites and 16 converged saddles, in 7,930 force calls, of which the last 4,187 gained little or nothing.", "barrier_eV": {"r²SCAN": 0.82, "r²SCAN+rVV10": 0.83, "PBEsol": 0.77, "HSE06": 0.81, "DD-PBE0": 0.79}, "r²SCAN": {"lowest_site": {"film's_bonds_changed": "none", "neighbours_Å": "O 2.68", "guest's_Bader_charge_e": 0.84, "cell's_moment_μB": 0, "lowest_empty_level": {"over_the_film's_valence_edge_eV": 3.99, "share_on_the_guest": 0.48}, "film's_strain_energy_eV": 0.3, "atoms_within_3.6_Å_of_the_guest_xyz": "O 1.72 -1.06 -1.76; O 2.13 1.39 0.98; O 1.91 1.48 -1.59; H -1.10 -2.03 1.77; H -2.27 1.57 1.31; O 0.85 -3.03 -0.36; O 2.09 -1.81 1.59; H -2.26 -1.59 -1.63; H -0.14 1.18 3.06; Si 2.26 2.42 -0.30; H -1.78 -2.91 -0.55; Si 1.11 -3.07 1.25; Si 2.53 0.21 -2.43; Si 1.54 -2.70 -1.80"}, "highest_top": {"distance_from_the_lowest_site_Å": 2.8, "film's_bonds_changed_since_then": "none", "neighbours_Å": "O 2.67", "guest's_Bader_charge_e": 0.86, "cell's_moment_μB": 0, "lowest_empty_level": {"over_the_film's_valence_edge_eV": 3.2, "share_on_the_guest": 0.55}, "film's_strain_energy_eV": 0.67, "atoms_within_3.6_Å_of_the_guest_xyz": "O 1.65 1.20 -1.72; O 2.59 -0.74 -0.36; H -2.67 0.77 0.36; H -2.65 -0.89 -0.31; H 1.25 -0.17 2.54; H 1.12 -1.88 2.09; C -3.11 -0.23 0.41; C 1.82 -1.08 2.36; H -0.20 3.32 -0.41; Si 2.89 0.11 -1.74; H -0.95 2.75 -1.92; O -1.72 -1.17 2.81; Si 3.21 -0.94 1.16"}, "hops": [{"top_eV": 0.57, "neighbours_at_the_top_Å": "O 2.69", "next_site_eV": 0.28, "neighbours_there_Å": "O 2.67", "guest_moves_Å": 6.3, "film's_largest_move_Å": 1.0, "lesser_sites_passed": 2}, {"top_eV": 0.39, "neighbours_at_the_top_Å": "O 2.71", "next_site_eV": 0.28, "neighbours_there_Å": "O 2.67", "guest_moves_Å": 0.0, "film's_largest_move_Å": 1.8}, {"top_eV": 0.57, "neighbours_at_the_top_Å": "O 2.70", "next_site_eV": 0.0, "neighbours_there_Å": "O 2.68", "guest_moves_Å": 6.3, "film's_largest_move_Å": 1.1, "lesser_sites_passed": 1}, {"top_eV": 0.82, "neighbours_at_the_top_Å": "O 2.67", "next_site_eV": 0.55, "neighbours_there_Å": "none (the nearest is H at 2.75)", "guest_moves_Å": 4.8, "film's_largest_move_Å": 1.8}, {"top_eV": 0.67, "top_is": "the highest point of a pull or a band, as no saddle converged", "neighbours_at_the_top_Å": "none (the nearest is H at 2.80)", "next_site_eV": 0.41, "neighbours_there_Å": "none (the nearest is H at 2.73)", "guest_moves_Å": 1.5, "film's_largest_move_Å": 2.3}, {"top_eV": 0.73, "top_is": "the highest point of a pull or a band, as no saddle converged", "neighbours_at_the_top_Å": "none (the nearest is H at 2.72)", "next_site_eV": 0.3, "neighbours_there_Å": "none (the nearest is H at 2.70)", "guest_moves_Å": 5.4, "film's_largest_move_Å": 2.3}], "film's_bonds_changed_at_the_end": "none", "lasting_change_in_the_film_eV": 0.0}}, "cell 2": {"search": "127 pulls and 5 bands met 82 sites and 19 converged saddles, in 8,426 force calls, of which the last 4,115 gained little or nothing.", "barrier_eV": {"r²SCAN": 0.73, "r²SCAN+rVV10": 0.74, "PBEsol": 0.67, "HSE06": 0.73, "DD-PBE0": 0.7}, "r²SCAN": {"lowest_site": {"film's_bonds_changed": "none", "neighbours_Å": "none (the nearest is H at 2.63)", "guest's_Bader_charge_e": 0.85, "cell's_moment_μB": 0, "film's_strain_energy_eV": 0.39, "atoms_within_3.6_Å_of_the_guest_xyz": "H 0.17 -2.57 0.54; H -1.06 -1.79 -1.91; H -2.14 0.79 -1.69; O 2.16 1.83 0.22; H -0.67 0.85 2.67; O 1.03 1.75 -2.12; H 0.62 -1.60 -2.51; O -2.95 -0.69 0.81; H -1.85 1.94 1.90; H 0.10 -1.74 2.78; Si 1.49 2.79 -0.93; H 3.11 -1.11 0.21; C -0.41 -1.85 -2.78; C -1.72 1.15 2.65; O 0.12 3.38 -0.25; H 1.34 -0.52 3.09; H 2.97 -0.74 -1.52; C -0.30 -3.54 0.39; H 1.79 -2.07 2.34"}, "highest_top": {"distance_from_the_lowest_site_Å": 3.9, "film's_bonds_changed_since_then": "none", "neighbours_Å": "none (the nearest is H at 2.60)", "guest's_Bader_charge_e": 0.83, "cell's_moment_μB": 0, "film's_strain_energy_eV": 0.58, "atoms_within_3.6_Å_of_the_guest_xyz": "H 1.12 -2.18 -0.88; H -0.53 2.57 -0.36; O 2.33 0.87 -1.20; H -1.64 -1.42 1.80; H -1.48 -1.26 -2.15; H -2.89 0.56 0.57; H 1.95 -2.18 0.69; C 1.27 -2.74 0.04; C 0.44 3.01 -0.58; Si 1.49 2.15 -1.83; C -0.97 -2.18 2.20; H -0.20 -1.70 2.79; O 0.46 1.50 -2.91; H 0.94 3.25 0.35; H -0.04 -2.21 -2.61; Si -0.28 -3.34 0.91; H 1.30 2.02 2.52; H -2.48 2.17 1.22; H -2.87 1.97 -0.51; C -3.11 1.64 0.50; C -1.13 -2.20 -2.60"}, "hops": [{"top_eV": 0.32, "neighbours_at_the_top_Å": "O 2.61, O 2.71", "next_site_eV": 0.02, "neighbours_there_Å": "none (the nearest is O at 2.72)", "guest_moves_Å": 3.9, "film's_largest_move_Å": 1.4, "lesser_sites_passed": 1}, {"top_eV": 0.46, "neighbours_at_the_top_Å": "none (the nearest is H at 2.62)", "next_site_eV": 0.03, "neighbours_there_Å": "O 2.69", "guest_moves_Å": 0.2, "film's_largest_move_Å": 1.9, "lesser_sites_passed": 5}, {"top_eV": 0.73, "neighbours_at_the_top_Å": "none (the nearest is H at 2.60)", "next_site_eV": 0.01, "neighbours_there_Å": "O 2.69, O 2.71", "guest_moves_Å": 6.8, "film's_largest_move_Å": 2.0}, {"top_eV": 0.48, "top_is": "the highest point of a pull or a band, as no saddle converged", "neighbours_at_the_top_Å": "O 2.69", "next_site_eV": 0.15, "neighbours_there_Å": "none (the nearest is H at 2.74)", "guest_moves_Å": 6.0, "film's_largest_move_Å": 2.8, "lesser_sites_passed": 2}, {"top_eV": 0.68, "neighbours_at_the_top_Å": "none (the nearest is H at 2.72)", "next_site_eV": 0.01, "neighbours_there_Å": "O 2.69, O 2.71", "guest_moves_Å": 8.0, "film's_largest_move_Å": 2.0, "lesser_sites_passed": 2}, {"top_eV": 0.5, "neighbours_at_the_top_Å": "none (the nearest is O at 2.77)", "next_site_eV": 0.16, "neighbours_there_Å": "none (the nearest is O at 2.71)", "guest_moves_Å": 5.5, "film's_largest_move_Å": 2.0, "lesser_sites_passed": 1}], "film's_bonds_changed_at_the_end": "none", "lasting_change_in_the_film_eV": 0.0}}, "cell 3": {"search": "151 pulls and 5 bands met 99 sites and 22 converged saddles, in 9,403 force calls, of which the last 3,862 gained little or nothing.", "barrier_eV": {"r²SCAN": 0.55, "r²SCAN+rVV10": 0.64, "PBEsol": 0.5, "HSE06": 0.47, "DD-PBE0": 0.45}, "r²SCAN": {"lowest_site": {"film's_bonds_changed": "none", "neighbours_Å": "none (the nearest is O at 2.78)", "guest's_Bader_charge_e": 0.84, "cell's_moment_μB": 0, "film's_strain_energy_eV": 0.38, "atoms_within_3.6_Å_of_the_guest_xyz": "O -0.82 2.66 0.02; O 0.48 0.58 -2.69; H 0.44 -2.54 -1.13; O 2.29 1.38 -1.09; O 2.25 1.23 1.49; H 0.82 -2.73 1.06; H 2.32 -1.81 0.80; H -1.92 -1.19 2.10; H -0.49 1.15 2.82; H -1.34 -2.56 -1.20; O -3.23 -0.47 -0.59; Si 1.51 1.84 -2.46; C -0.43 -3.00 -1.60; C 1.85 -2.59 1.40; Si -1.82 2.65 1.33; O -2.99 1.57 1.03; O -2.12 0.43 -2.80; Si 2.95 2.01 0.25"}, "highest_top": {"distance_from_the_lowest_site_Å": 8.8, "film's_bonds_changed_since_then": "none", "neighbours_Å": "none (the nearest is H at 2.75)", "guest's_Bader_charge_e": 0.85, "cell's_moment_μB": 0, "lowest_empty_level": {"over_the_film's_valence_edge_eV": 3.17, "share_on_the_guest": 0.52}, "film's_strain_energy_eV": 0.43, "atoms_within_3.6_Å_of_the_guest_xyz": "H -2.06 -1.80 0.23; H -1.04 -2.31 -1.16; H 2.77 -0.82 0.50; H 2.19 -1.80 -0.90; H -2.96 0.48 -0.20; C -1.47 -2.62 -0.20; H -0.69 -2.92 0.50; O -1.26 0.53 -2.88; H 0.23 3.16 -0.66; O 1.08 -0.97 2.98; C 2.93 -1.72 -0.09; H 0.63 2.08 2.66"}, "hops": [{"top_eV": 0.43, "neighbours_at_the_top_Å": "none (the nearest is H at 2.73)", "next_site_eV": 0.22, "neighbours_there_Å": "none (the nearest is H at 2.76)", "guest_moves_Å": 5.5, "film's_largest_move_Å": 2.0, "lesser_sites_passed": 2}, {"top_eV": 0.36, "top_is": "the highest point of a pull or a band, as no saddle converged", "neighbours_at_the_top_Å": "none (the nearest is O at 2.72)", "next_site_eV": 0.23, "neighbours_there_Å": "none (the nearest is O at 2.75)", "guest_moves_Å": 0.6, "film's_largest_move_Å": 1.1}, {"top_eV": 0.51, "top_is": "a site with next to no barrier beside it", "neighbours_at_the_top_Å": "O 2.67", "next_site_eV": 0.23, "neighbours_there_Å": "none (the nearest is O at 2.76)", "guest_moves_Å": 4.1, "film's_largest_move_Å": 1.5, "lesser_sites_passed": 2}, {"top_eV": 0.55, "neighbours_at_the_top_Å": "none (the nearest is H at 2.75)", "next_site_eV": 0.42, "neighbours_there_Å": "O 2.65", "guest_moves_Å": 5.6, "film's_largest_move_Å": 1.6, "lesser_sites_passed": 2}], "film's_bonds_changed_at_the_end": "none", "lasting_change_in_the_film_eV": 0.0}}}, "run_times": ["further relaxations at one charge, in r²SCAN at the searches' cutoff, in our DFT code, 3 runs (144 atoms): 47 to 56 s each on one H100.", "a stretch of the search for hops, in r²SCAN at the searches' cutoff, in our DFT code, 3 runs (144 atoms): 747 to 866 s each on one H100.", "single points in r²SCAN, with the search for lower states, in our DFT code, 9 runs (143 to 144 atoms): 134 to 678 s each on 8 vCPUs (AMD EPYC 9755).", "single points in r²SCAN, then r²SCAN+rVV10, then PBEsol, with the search for lower states, in our DFT code, 9 runs (144 atoms): 87 to 216 s each on 8 vCPUs (AMD EPYC 9755).", "single points in HSE06, then DD-PBE0, with the search for lower states, in our DFT code, 9 runs (144 atoms): 15 to 23 s each on one H100.", "relaxations of the film with the guest taken out, in r²SCAN at the searches' cutoff, in our DFT code, 3 runs (143 atoms): 189 to 598 s each on 4 vCPUs (AMD EPYC 9755)."]}